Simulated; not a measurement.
{"formula": "Sr2PtAlO6", "space_group": "P-1", "property": "phonon spectrum", "method": {"name": "harmonic phonons by finite displacements in r²SCAN", "program": "The DFT code for the forces and phonopy 4.13 for the interpolation, with our own scripts for the force constants and sums", "known_error": "In our tests on crystals that r²SCAN makes metals without moments, the entropy at 298 K was typically 2% from the measured one and at worst 13% too low (13 crystals), the highest optical frequency at Γ, without any longitudinal shift, typically 4% and at worst 14% (14), and the zone's boundary wasn't tested."}, "notes": ["The force constants are from frozen waves at 8 distinct wavevectors, on a superlattice that is at least 10 Å across. The softest waves were calculated again with more k-points.", "The electrons are smeared by 0.15 eV, which weakens any anomaly that comes from the Fermi surface.", "The sums over the modes are given whether or not the crystal survives to each temperature, and leave out anharmonicity, thermal expansion and the electrons' part.", "The k-points can move a metal's low modes far: in our tests a denser mesh raised one by half in one metal, and made a large imaginary one real in another.", "An instability that the Fermi surface causes between the calculated wavevectors could be missed, as could a weak one to a uniform strain.", "The Debye temperature is that of a Debye spectrum with the same mean frequency, and can lie far from the usual one, which rests on the sound waves.", "Wavevectors q are in the reciprocal axes of the conventional cell.", "The values leave out spin–orbit coupling.", "The remaining notes are on the crystal's structure and ground state.", "The crystal's structure is within 0.1 Å of space group C2/m."], "caution": "Some of these results are doubtful; see the notes after them.", "values": {"has_imaginary_modes": null, "highest_frequency_cm-1": 798, "optical_frequencies_at_gamma_cm-1": [10, 28, 90, 147, 148, 150, 151, 154, 155, 285, 290, 302, 325, 329, 332, 375, 378, 379, 383, 383, 387, 638, 641, 649, 653, 654, 798], "frequencies_at_zone_boundary_cm-1": {"q = (1/2, 0, 1/2)": [51, 110, 121, 126, 130, 131, 148, 153, 155, 176, 260, 273, 288, 295, 303, 304, 316, 319, 325, 331, 387, 391, 418, 425, 630, 639, 644, 648, 648, 794], "q = (1/2, 1/2, 0)": [63, 112, 118, 125, 125, 128, 150, 151, 160, 176, 263, 269, 292, 295, 298, 301, 313, 318, 329, 334, 386, 394, 419, 422, 628, 640, 644, 648, 649, 794], "q = (0, 1/2, 1/2)": [71, 113, 117, 122, 124, 126, 150, 151, 163, 176, 263, 267, 290, 294, 298, 302, 313, 316, 331, 336, 389, 393, 419, 420, 628, 640, 644, 648, 649, 793], "q = (0, 0, 1/2)": [85, 111, 113, 120, 126, 130, 154, 165, 185, 193, 198, 212, 234, 289, 295, 310, 317, 319, 361, 363, 364, 375, 384, 424, 563, 566, 689, 691, 696, 788], "q = (1/2, 0, 0)": [88, 104, 109, 124, 128, 130, 157, 161, 186, 193, 197, 212, 234, 287, 297, 309, 313, 322, 359, 365, 368, 372, 385, 423, 563, 566, 691, 692, 694, 788], "q = (0, 1/2, 0)": [90, 105, 113, 124, 126, 131, 157, 164, 191, 191, 197, 212, 241, 287, 293, 309, 315, 320, 360, 364, 367, 375, 385, 420, 563, 566, 689, 693, 695, 788], "q = (1/2, 1/2, 1/2)": [94, 104, 120, 123, 124, 131, 159, 164, 191, 196, 199, 208, 247, 288, 289, 312, 314, 318, 360, 364, 370, 375, 384, 416, 563, 566, 688, 693, 695, 788]}, "dispersion_cm-1": {"(ζ, 0, 0)": {"ζ = 0": [0, 0, 0, 10, 28, 90, 147, 148, 150, 151, 155, 155, 285, 290, 302, 325, 329, 332, 375, 378, 379, 383, 383, 387, 638, 641, 649, 653, 654, 798], "ζ = 1/4*": [54, 61, 109, 115, 120, 128, 141, 142, 144, 154, 157, 175, 270, 297, 307, 316, 323, 342, 361, 366, 370, 378, 380, 408, 591, 593, 671, 681, 684, 795], "ζ = 1/2": [88, 104, 109, 124, 128, 130, 157, 161, 186, 193, 197, 212, 234, 287, 297, 309, 313, 322, 359, 365, 368, 372, 385, 423, 563, 566, 691, 692, 694, 788]}, "(0, ζ, 0)": {"ζ = 0": [0, 0, 0, 10, 28, 90, 147, 148, 150, 151, 155, 155, 285, 290, 302, 325, 329, 332, 375, 378, 379, 383, 383, 387, 638, 641, 649, 653, 654, 798], "ζ = 1/4*": [56, 63, 106, 117, 125, 129, 137, 144, 147, 154, 161, 170, 277, 294, 304, 318, 327, 338, 362, 365, 369, 378, 384, 405, 591, 594, 669, 683, 683, 795], "ζ = 1/2": [90, 105, 113, 124, 126, 131, 157, 164, 191, 191, 197, 212, 241, 287, 293, 309, 315, 320, 360, 364, 367, 375, 385, 420, 563, 566, 689, 693, 695, 788]}, "(0, 0, ζ)": {"ζ = 0": [0, 0, 0, 10, 28, 90, 147, 148, 150, 151, 155, 155, 285, 290, 302, 325, 329, 332, 375, 378, 379, 383, 383, 387, 638, 641, 649, 653, 654, 798], "ζ = 1/4*": [53, 64, 109, 112, 117, 130, 137, 143, 145, 158, 160, 171, 271, 295, 309, 320, 323, 340, 362, 364, 370, 375, 383, 408, 591, 593, 670, 680, 685, 795], "ζ = 1/2": [85, 111, 113, 120, 126, 130, 154, 165, 185, 193, 198, 212, 234, 289, 295, 310, 317, 319, 361, 363, 364, 375, 384, 424, 563, 566, 689, 691, 696, 788]}}, "density_of_states": {"bin_width_cm-1": 40, "percent_of_modes": [0, 2, 9, 17, 8, 3, 5, 12, 9, 11, 5, 0, 0, 0, 4, 3, 5, 5, 0, 3]}, "mean_frequency_cm-1": 328, "mean_frequency_by_element_cm-1": {"Sr": 135, "Pt": 211, "Al": 356, "O": 407}, "debye_temperature_of_the_mean_frequency_K": 629, "widest_gap_cm-1": 137, "branch_groups": [{"branches": 24, "range_cm-1": [0, 426], "kinetic_energy_percent": {"O": 51, "Sr": 25, "Al": 12, "Pt": 12}}, {"branches": 5, "range_cm-1": [563, 699], "kinetic_energy_percent": {"O": 95}}, {"branches": 1, "range_cm-1": [788, 798], "kinetic_energy_percent": {"O": 98}}], "zero_point_energy_meV_per_atom": 61.0, "vibrational_free_energy_meV_per_atom": {"50 K": 61, "100 K": 59, "200 K": 49, "298 K": 31, "600 K": -62, "1000 K": -241}, "vibrational_entropy_J_per_K_mol_atoms": {"50 K": 1.3, "100 K": 5.3, "200 K": 14.1, "298 K": 21.3, "600 K": 36.6, "1000 K": 48.8}, "isochoric_heat_capacity_J_per_K_mol_atoms": {"50 K": 3.2, "100 K": 9.0, "200 K": 16.3, "298 K": 19.8, "600 K": 23.3, "1000 K": 24.3}, "isochoric_specific_heat_at_298_K_J_per_g_K": 0.401, "mean_on_site_force_constant_N_per_m": {"Sr": 102, "Pt": 749, "Al": 209, "O": 193}, "rms_displacement_along_one_axis_at_298_K_Å": null, "rms_displacement_along_one_axis_at_0_K_Å": null, "rms_displacement_by_axis_at_298_K_Å": null}, "structure": {"cell": {"a": 5.455, "b": 5.457, "c": 5.458, "alpha": 60.03, "beta": 60.21, "gamma": 60.09}, "sites": [["Sr", "2i", 0.2499, 0.2499, 0.2502], ["Pt", "1a", 0, 0, 0], ["Al", "1h", 0.5, 0.5, 0.5], ["O", "2i", 0.2364, 0.2739, 0.7342], ["O", "2i", 0.2477, 0.7605, 0.7295], ["O", "2i", 0.2812, 0.7479, 0.2295]], "relaxed_in": "r²SCAN", "starting_structure": "a calculated one from the Alexandria database"}, "ground_state": {"method": "r²SCAN", "program": "dft", "energy_above_hull_meV_per_atom": 6, "magnetic_order": "none"}, "notes_on_the_results": {"notes": ["No mode is imaginary at the wavevectors that were calculated. Between them the interpolation dips to 6i cm⁻¹ in a few modes, which is probably its own error.", "The mode of 10 cm⁻¹ at Γ is within the calculation's noise of zero, and so might be imaginary.", "The zone's boundary is listed only where a wave doubles the cell. The softest mode there has 80% of its kinetic energy on O and 20% on Sr. O moves furthest.", "The displacements are unsettled and may be far off, and the sums at 50 to 200 K are less sure than the rest, since they rest on the longest waves, which the interpolation makes too soft.", "It's calculated as a metal, without LO–TO splitting, so if the real crystal has a gap, the top of each band of modes may be too low.", "The dispersion's lines are in the reciprocal axes of the conventional cell, and run from Γ up to the wave that doubles the primitive cell. A point with * is interpolated, which is least sure for the lowest branches, and can make a real mode imaginary. Here the interpolation may well make the lowest modes too soft.", "The remaining notes are on the crystal's structure and ground state.", "Spin–orbit coupling takes the ground state's density of states at the Fermi level from 0.49 to 0.33 per eV per atom."]}, "run_times": {"this_property": ["r²SCAN single point, 170 runs: from 10 s (10 atoms, 8×8×8 k-mesh) to 81 s (20 atoms, 864 k-points) on 16 vCPUs, summing to 81 min.", "phonopy, phonon spectrum and thermal properties from given force constants (10 atoms): 2 s on 4 vCPUs (AMD EPYC).", "phonopy, phonon density of states from given force constants (10 atoms): 1 s on 4 vCPUs (AMD EPYC).", "phonopy, phonon dispersion from given force constants (10 atoms): 2 s on 4 vCPUs (AMD EPYC).", "Together these used 22 vCPU-hours."]}}